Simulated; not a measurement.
{"formula": "CdS", "space_group": "P4_2/mnm", "property": "electric field gradients and quadrupole couplings", "method": {"name": "r²SCAN+rVV10", "program": "dft", "known_error": "In our tests on 74 crystals, 83 quadrupole couplings of various elements lay typically 10% from the measured ones, and within 25% four times in five, though small ones can be far off."}, "notes": ["The gradients are for atoms at rest. Vzz is the tensor's principal value of largest size. A coupling is the size of eQVzz/h, for the isotope's tabulated quadrupole moment Q (Stone, IAEA, INDC(NDS)-0833, 2021).", "The remaining notes are on the crystal's structure and ground state.", "The gap in r²SCAN+rVV10 is typically 20 to 30% too narrow, by our tests."], "caution": "The crystal's structure or ground state is in some doubt; see the notes after the results.", "structure": {"cell": {"a": 7.077, "c": 4.196}, "sites": [["Cd", "4f", 0.1783, 0.1783, 0], ["S", "4g", 0.1852, 0.8148, 0]], "relaxed_in": "r²SCAN+rVV10", "starting_structure": "a calculated one from the Alexandria database"}, "values": {"sites": {"Cd": {"Vzz_1e21_V_per_m2": 5.15, "asymmetry": 0.27}, "S": {"Vzz_1e21_V_per_m2": -2.18, "asymmetry": 0.45, "Vzz_axis": "at right angles to c", "isotope": "33S", "quadrupole_coupling_size_MHz": 3.65, "highest_NQR_line_MHz": 1.89}}}, "ground_state": {"method": "r²SCAN+rVV10", "program": "dft", "energy_above_hull_meV_per_atom": 47, "magnetic_order": "none"}, "notes_on_the_results": {"notes": ["By Löwdin's projections, S's p orbital along the axis of Vzz holds 1.79 electrons, and the two across it 1.73 each on average. These counts move charge from anions to cations, so they compare only between sites with like neighbours, and to about 0.03 electron. In our tests an imbalance of under 0.2 electron followed the gradient poorly.", "The remaining notes are on the crystal's structure and ground state.", "The crystal lies 47 meV per atom above another structure of this formula, a measured one (COD 1011054) in space group P6_3mc."]}, "run_times": {"this_property": ["r²SCAN+rVV10 single point with electric field gradients (8 atoms, 180 k-points): 7 s on 4 vCPUs (AMD EPYC).", "r²SCAN+rVV10 single point (8 atoms, 180 k-points): 8 s on 4 vCPUs (AMD EPYC).", "Together these used 60 vCPU-seconds."]}}